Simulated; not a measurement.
{"formula": "Cs2(OH)F", "space_group": "P2_1/m", "property": "Bader charges", "method": {"name": "r²SCAN, with Bader's analysis of the density", "program": "our DFT code", "known_error": "In our tests on over 100 crystals, our DFT code's and VASP's mean charges of an element differed by 0.01 e in the median, and by about 0.3 e at most, in perchlorates, where our DFT code's match a calculation with all the electrons."}, "notes": ["A Bader charge is not an oxidation state: in a salt it's usually smaller, and in an alloy it also counts how the atoms share the space.", "Our own script averages the atoms' charges, and gives any maximum of the density on a bond between two like atoms of a non-metal or metalloid to those atoms.", "The remaining notes are on the crystal's structure and ground state.", "The gap in r²SCAN is typically 20 to 30% too narrow, by our tests."], "structure": {"cell": {"a": 6.242, "b": 4.409, "c": 8.566, "beta": 97.91}, "sites": [["Cs", "2e", 0.2321, 0.25, 0.4075], ["Cs", "2e", 0.2272, 0.25, 0.8974], ["O", "2e", 0.763, 0.25, 0.8478], ["H", "2e", 0.6227, 0.25, 0.7856], ["F", "2e", 0.7295, 0.25, 0.3556]], "relaxed_in": "r²SCAN", "starting_structure": "a calculated one from the Open Quantum Materials Database"}, "values": {"mean_charges_e": {"Cs": 0.87, "O": -1.31, "H": 0.47, "F": -0.89}, "mean_basin_volumes_Å3": {"Cs": 36.5, "O": 20.1, "H": 3.9, "F": 19.6}}, "ground_state": {"method": "r²SCAN", "program": "our DFT code", "energy_above_hull_meV_per_atom": 35, "magnetic_order": "none"}, "run_times": {"this_property": ["Our DFT code, r²SCAN single point with Bader charges (10 atoms, 168 k-points): 28 s on 4 vCPUs (Intel Xeon)."]}}